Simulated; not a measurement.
{"material": "amorphous Si₀.₇Ca₀.₃O₁.₇ on GaAs", "family": "amorphous insulators on silicon, germanium and other cubic channels", "design": {"channel": "GaAs", "host": "Si", "guest": "Ca", "share": 0.3, "nitrogen": 0}, "what": "one cell of amorphous Si₀.₇Ca₀.₃O₁.₇", "formula": "Ca13O73Si30", "method": "Quenched from the melt with the learned potential PET-MAD, which also gave the vibrations, and relaxed with its cell in r²SCAN (our DFT code). The gap with vibrations is from one snapshot, so its difference from the gap at rest is noisy. A gap is at Γ. It passes over one filled level for every 20 anions, and up to as many empty ones that are spread over fewer than ten atoms. The optical permittivity is from r²SCAN in VASP.", "check_against_measurements": {"summary": "This method failed its check, against internal photoemission from one group on 12 channels and photoemission from seven groups on silicon. Between channels, a change in the insulator's conduction edge over the channel's valence edge was 0.68 eV off (root mean square), where 0.5 was allowed and predicting no change gives 0.70. A change of insulator was 0.69 eV off for electrons, against 0.64, and 0.87 for holes, against 0.92. Without silica, both were about twice as far off as predicting no change. Against internal photoemission, the conduction edges of insulators other than silica lay 0.5 eV too low on silicon, on average, and 0.5 eV too high on germanium. Barriers for holes were 0.7 eV too high on average, and Al₂O₃'s and HfO₂'s on silicon 0.9 to 2.3 eV too high. Nine of the alloy channels weren't compared, SiGe among them. The channel's gap, which the barrier for electrons subtracts, is unchecked, as are the density, the permittivity and the bonds.", "properties": {}}, "caveats": ["By our own rule, a cell is partly crystallised if its cations' strongest Bragg peak is over half a perfect crystal's. Glassy ones have 0.15 to 0.4 of it, and some lie between.", "The hybrid's gaps of these glasses can miss those of real films by about 2 eV either way. Silica's is 9.9 eV against a measured 8.9 (Afanas'ev and Stesmans, 2000)."], "quench_ps": 13.8, "partly_crystallised": false, "density_g_cm3": 2.37, "optical_permittivity_zz": 2.314, "gap_ev": {"r2scan": 4.848, "hse06": 5.855, "dielectric_dependent_pbe0": 8.362, "dielectric_dependent_pbe0_with_vibrations": 8.261}, "cations": {"Ca": {"anions_around": 5.615, "median_bond_angstrom": 2.358}, "Si": {"anions_around": 4.0, "median_bond_angstrom": 1.628}}, "largest_force_left_ev_angstrom": 0.057, "structure_from_learned_potential": {"lattice_angstrom": [[12.177, 0.0, 0.0], [0.0, 12.177, 0.0], [0.0, 0.0, 12.177]], "sites_fractional": [["O", 0.7833, 0.0703, 0.9992], ["O", 0.429, 0.0556, 0.613], ["O", 0.0692, 0.2619, 0.0185], ["O", 0.3576, 0.2515, 0.5581], ["Si", 0.4184, 0.8516, 0.8378], ["Si", 0.8701, 0.7271, 0.4475], ["Ca", 0.4783, 0.5546, 0.3158], ["Si", 0.0416, 0.1388, 0.9843], ["O", 0.4591, 0.4266, 0.4525], ["O", 0.8489, 0.938, 0.7032], ["O", 0.1311, 0.8241, 0.4426], ["Si", 0.7225, 0.9699, 0.7349], ["O", 0.4901, 0.9062, 0.4826], ["O", 0.0094, 0.7146, 0.0495], ["Ca", 0.2395, 0.2759, 0.9113], ["Si", 0.9619, 0.8787, 0.7412], ["Ca", 0.1851, 0.7354, 0.7124], ["O", 0.2864, 0.1837, 0.2098], ["O", 0.9186, 0.8519, 0.4401], ["Ca", 0.1586, 0.2484, 0.6017], ["O", 0.1768, 0.5864, 0.0994], ["Si", 0.2149, 0.2798, 0.274], ["O", 0.4288, 0.9638, 0.9147], ["Si", 0.6549, 0.3659, 0.9573], ["O", 0.372, 0.5311, 0.175], ["O", 0.6535, 0.2106, 0.2418], ["Si", 0.3505, 0.3663, 0.485], ["O", 0.7317, 0.2646, 0.9171], ["O", 0.53, 0.7292, 0.3309], ["O", 0.7928, 0.1739, 0.3956], ["O", 0.4806, 0.2188, 0.7327], ["O", 0.1827, 0.1357, 0.734], ["O", 0.6796, 0.8803, 0.8226], ["Si", 0.7866, 0.2087, 0.2683], ["O", 0.0409, 0.4438, 0.4797], ["O", 0.1994, 0.378, 0.7528], ["O", 0.4674, 0.2823, 0.1841], ["O", 0.417, 0.4209, 0.7304], ["O", 0.0202, 0.8285, 0.6292], ["Si", 0.8561, 0.0223, 0.1015], ["Si", 0.9857, 0.6927, 0.9201], ["Si", 0.521, 0.3438, 0.7598], ["O", 0.6173, 0.4224, 0.2898], ["Si", 0.1082, 0.7132, 0.3748], ["O", 0.5124, 0.7607, 0.8742], ["O", 0.6665, 0.8924, 0.3626], ["O", 0.764, 0.5982, 0.1163], ["O", 0.6086, 0.7543, 0.5332], ["Si", 0.5737, 0.8162, 0.4177], ["O", 0.9852, 0.5369, 0.1903], ["Si", 0.5934, 0.3253, 0.2047], ["Si", 0.7076, 0.1334, 0.9143], ["Si", 0.7697, 0.5923, 0.9877], ["O", 0.095, 0.6464, 0.8624], ["O", 0.5805, 0.1125, 0.9475], ["O", 0.0502, 0.0175, 0.5095], ["O", 0.8289, 0.4059, 0.4596], ["O", 0.6744, 0.5458, 0.568], ["Si", 0.0852, 0.5624, 0.5063], ["Ca", 0.6475, 0.0674, 0.4194], ["O", 0.1812, 0.611, 0.422], ["Si", 0.4648, 0.1826, 0.6039], ["O", 0.8399, 0.102, 0.208], ["Si", 0.2937, 0.4598, 0.7011], ["O", 0.9944, 0.6572, 0.44], ["O", 0.5652, 0.199, 0.5219], ["O", 0.1592, 0.0814, 0.9401], ["O", 0.2797, 0.4409, 0.9919], ["Si", 0.9308, 0.379, 0.5376], ["O", 0.7193, 0.4804, 0.9255], ["O", 0.0926, 0.7227, 0.2463], ["O", 0.6735, 0.6831, 0.7291], ["Si", 0.6412, 0.7543, 0.8386], ["Ca", 0.9759, 0.1429, 0.405], ["O", 0.0918, 0.5981, 0.6294], ["O", 0.9834, 0.2576, 0.5456], ["Ca", 0.7555, 0.4852, 0.7264], ["O", 0.9828, 0.0544, 0.0666], ["O", 0.4507, 0.8724, 0.7081], ["O", 0.3792, 0.1781, 0.0006], ["O", 0.8173, 0.7087, 0.5683], ["Si", 0.2673, 0.4816, 0.1177], ["Ca", 0.0121, 0.3523, 0.1663], ["Si", 0.104, 0.0735, 0.8142], ["Ca", 0.6427, 0.3751, 0.4946], ["Ca", 0.0496, 0.4873, 0.771], ["Ca", 0.809, 0.4998, 0.2803], ["O", 0.4616, 0.0592, 0.1252], ["O", 0.8278, 0.8996, 0.1273], ["O", 0.8446, 0.3194, 0.2285], ["Si", 0.03, 0.8916, 0.5063], ["Ca", 0.7244, 0.7821, 0.2128], ["O", 0.2726, 0.3241, 0.3851], ["O", 0.6355, 0.9714, 0.6311], ["Si", 0.3976, 0.1792, 0.1391], ["O", 0.99, 0.1362, 0.8572], ["O", 0.6292, 0.3678, 0.6927], ["O", 0.6372, 0.3649, 0.0859], ["O", 0.7023, 0.6975, 0.94], ["O", 0.3014, 0.796, 0.849], ["Ca", 0.28, 0.6224, 0.9264], ["Si", 0.689, 0.6708, 0.5926], ["O", 0.8898, 0.5953, 0.9186], ["O", 0.9164, 0.429, 0.6625], ["O", 0.066, 0.9497, 0.7834], ["Si", 0.06, 0.6346, 0.1469], ["O", 0.724, 0.0895, 0.7898], ["O", 0.2819, 0.582, 0.7457], ["Si", 0.5014, 0.9455, 0.6099], ["Si", 0.464, 0.0681, 0.9878], ["O", 0.204, 0.3857, 0.1904], ["O", 0.8023, 0.6816, 0.3476], ["O", 0.5399, 0.361, 0.8918], ["O", 0.2723, 0.4419, 0.5668], ["O", 0.9386, 0.7907, 0.8393], ["O", 0.0938, 0.2375, 0.2953]]}, "structure_after_r2scan": {"lattice_angstrom": [[12.347, -0.361, 0.228], [-0.361, 12.158, -0.106], [0.228, -0.106, 11.833]], "sites_fractional": [["O", 0.7665, 0.086, 0.0234], ["O", 0.4343, 0.0383, 0.6343], ["O", 0.0255, 0.3534, 0.9952], ["O", 0.3433, 0.2162, 0.5562], ["Si", 0.4228, 0.8308, 0.8366], ["Si", 0.88, 0.7138, 0.4563], ["Ca", 0.4853, 0.5491, 0.3546], ["Si", 0.0218, 0.2269, 0.9624], ["O", 0.4507, 0.3957, 0.4617], ["O", 0.8552, 0.9181, 0.7129], ["O", 0.1393, 0.8193, 0.4578], ["Si", 0.7327, 0.9596, 0.7408], ["O", 0.5161, 0.9139, 0.4805], ["O", 0.0275, 0.7075, 0.0612], ["Ca", 0.2983, 0.2981, 0.8946], ["Si", 0.9728, 0.8946, 0.7639], ["Ca", 0.1884, 0.7232, 0.708], ["O", 0.2758, 0.166, 0.2046], ["O", 0.9277, 0.8409, 0.4718], ["Ca", 0.1365, 0.1917, 0.5335], ["O", 0.1831, 0.5688, 0.1083], ["Si", 0.2027, 0.2579, 0.2721], ["O", 0.4337, 0.9442, 0.917], ["Si", 0.656, 0.3683, 0.9458], ["O", 0.3574, 0.5201, 0.2299], ["O", 0.6479, 0.2116, 0.2245], ["Si", 0.339, 0.3353, 0.4911], ["O", 0.727, 0.2653, 0.9089], ["O", 0.5301, 0.7267, 0.3439], ["O", 0.7577, 0.1914, 0.4021], ["O", 0.4758, 0.2247, 0.7269], ["O", 0.1651, 0.148, 0.7035], ["O", 0.6745, 0.868, 0.8227], ["Si", 0.773, 0.2239, 0.2721], ["O", 0.0314, 0.4303, 0.4807], ["O", 0.2077, 0.4188, 0.7966], ["O", 0.4608, 0.2731, 0.1832], ["O", 0.4077, 0.4163, 0.7388], ["O", 0.0487, 0.8579, 0.6528], ["Si", 0.8675, 0.0604, 0.1011], ["Si", 0.0055, 0.6906, 0.927], ["Si", 0.5186, 0.3528, 0.7491], ["O", 0.6121, 0.4177, 0.2904], ["Si", 0.1188, 0.7044, 0.3896], ["O", 0.5081, 0.74, 0.8768], ["O", 0.6728, 0.9021, 0.3267], ["O", 0.7702, 0.6123, 0.1069], ["O", 0.6577, 0.7834, 0.5169], ["Si", 0.593, 0.8237, 0.4062], ["O", 0.9854, 0.539, 0.2071], ["Si", 0.5855, 0.3245, 0.1978], ["Si", 0.708, 0.1332, 0.9188], ["Si", 0.7758, 0.5946, 0.9742], ["O", 0.1071, 0.635, 0.868], ["O", 0.5796, 0.1039, 0.939], ["O", 0.0568, 0.0195, 0.4917], ["O", 0.8174, 0.4081, 0.5026], ["O", 0.6307, 0.5589, 0.51], ["Si", 0.0763, 0.5489, 0.5201], ["Ca", 0.6112, 0.0706, 0.376], ["O", 0.1806, 0.6036, 0.4419], ["Si", 0.4537, 0.167, 0.6031], ["O", 0.8378, 0.1162, 0.2256], ["Si", 0.2929, 0.4645, 0.6986], ["O", 0.9982, 0.6476, 0.4487], ["O", 0.5481, 0.1832, 0.5093], ["O", 0.142, 0.1741, 0.9267], ["O", 0.3181, 0.4422, 0.0148], ["Si", 0.9256, 0.3594, 0.5504], ["O", 0.7302, 0.4787, 0.9126], ["O", 0.1142, 0.7162, 0.2573], ["O", 0.651, 0.6711, 0.7092], ["Si", 0.6333, 0.7394, 0.8282], ["Ca", 0.9324, 0.1125, 0.3968], ["O", 0.0749, 0.5829, 0.6475], ["O", 0.9605, 0.2355, 0.5302], ["Ca", 0.7749, 0.4898, 0.6799], ["O", 0.9681, 0.1463, 0.059], ["O", 0.4684, 0.8517, 0.7053], ["O", 0.3811, 0.1594, 0.9947], ["O", 0.8143, 0.6652, 0.5684], ["Si", 0.2754, 0.4753, 0.1404], ["Ca", 0.0085, 0.3582, 0.187], ["Si", 0.0852, 0.125, 0.8056], ["Ca", 0.6356, 0.3579, 0.4829], ["Ca", 0.0326, 0.4549, 0.8163], ["Ca", 0.797, 0.5159, 0.2665], ["O", 0.4566, 0.0517, 0.1287], ["O", 0.8798, 0.9341, 0.1167], ["O", 0.8341, 0.3363, 0.2353], ["Si", 0.0437, 0.8934, 0.5182], ["Ca", 0.7757, 0.8002, 0.1965], ["O", 0.2587, 0.2933, 0.3902], ["O", 0.6473, 0.9763, 0.6413], ["Si", 0.3905, 0.1671, 0.1366], ["O", 0.9786, 0.2007, 0.834], ["O", 0.6232, 0.3875, 0.6763], ["O", 0.6309, 0.3723, 0.0784], ["O", 0.7066, 0.688, 0.9199], ["O", 0.3027, 0.7802, 0.8482], ["Ca", 0.2802, 0.5966, 0.9127], ["Si", 0.6766, 0.6668, 0.5698], ["O", 0.8997, 0.602, 0.9152], ["O", 0.9234, 0.3983, 0.6826], ["O", 0.0344, 0.9994, 0.8207], ["Si", 0.0735, 0.6272, 0.1569], ["O", 0.7497, 0.0774, 0.8026], ["O", 0.3061, 0.5944, 0.7071], ["Si", 0.5186, 0.9423, 0.6162], ["Si", 0.4653, 0.0541, 0.9868], ["O", 0.199, 0.3655, 0.1912], ["O", 0.8214, 0.6927, 0.3414], ["O", 0.5412, 0.3625, 0.8845], ["O", 0.2606, 0.4077, 0.576], ["O", 0.9732, 0.7978, 0.856], ["O", 0.0811, 0.2138, 0.3008]]}, "run_times": ["r²SCAN and HSE06 on the channel's crystal in our DFT code (8 atoms): 46 s on 16 vCPUs (Intel Xeon).", "melt, quench and vibrations of the glass with PET-MAD, 6 runs (116 atoms): 2,373 to 3,043 s each on 4 vCPUs (AMD EPYC).", "r²SCAN relaxation of the glass in our DFT code, 6 runs (116 atoms): 282 to 1,093 s each on 16 vCPUs (AMD EPYC, Intel Xeon).", "levels of the glass in our DFT code, once with HSE06 and twice with dielectric-dependent PBE0, 6 runs (116 atoms): 269 to 482 s each on 16 vCPUs (AMD EPYC, Intel Xeon).", "melt and quench of the insulator on the channel with PET-MAD, 10 runs (243 atoms): 839 to 1,523 s each on 16 vCPUs (AMD EPYC, Intel Xeon).", "r²SCAN relaxation of the stack in our DFT code, 10 runs (243 atoms): 170 to 645 s each on 16 vCPUs (AMD EPYC, Intel Xeon)."]}